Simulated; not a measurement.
{"formula": "C11H9FN2O5", "space_group": "P-1", "property": "spin–orbit splittings at the band edges", "method": {"name": "r²SCAN with spin–orbit coupling", "program": "dft", "known_error": "In our tests on 11 semiconductors with no atom heavier than tellurium, r²SCAN's split-off energies were typically 5% under the measured ones (in Carrier and Wei, arXiv:cond-mat/0403409), while its gaps are usually too narrow, and its spin splittings have had only one test against measurement (Sakano et al., arXiv:1205.3005)."}, "notes": ["The bands, and so the gap, were made self-consistent with spin–orbit coupling, with no atom moved.", "The crystal has an inversion, which with time reversal keeps every level twofold, so no band's spins are split.", "Coordinates of k are in the reciprocal axes of the conventional cell.", "The remaining notes are on the crystal's structure and ground state.", "In a crystal of molecules, the gap in r²SCAN+rVV10 was typically 35 to 45% narrower than by G₀W₀ in our tests."], "values": {"r²SCAN_gap_without_the_coupling_eV": 3.35, "r²SCAN_gap_with_the_coupling_eV": 3.35, "valence_top_at": "near k = (0.12, 0.25, 0.29)", "conduction_bottom_at": "zone-boundary point k = (0.5, 0.5, 0.5)", "valence_spin_splitting_meV": 0, "valence_spin_splitting_coefficient_α_eV_Å": 0, "conduction_spin_splitting_meV": 0, "conduction_spin_splitting_coefficient_α_eV_Å": 0}, "structure": {"cell": {"a": 6.751, "b": 8.51, "c": 10.298, "alpha": 68.94, "beta": 86.84, "gamma": 79.25}, "sites": [["C", "2i", 0.008, 0.397, 0.3075], ["C", "2i", 0.1688, 0.468, 0.249], ["C", "2i", 0.1662, 0.1316, 0.1159], ["C", "2i", 0.2116, 0.9699, 0.215], ["C", "2i", 0.2213, 0.1368, 0.4417], ["C", "2i", 0.3223, 0.2182, 0.0498], ["C", "2i", 0.3704, 0.3748, 0.2829], ["C", "2i", 0.4126, 0.8907, 0.2503], ["C", "2i", 0.4322, 0.0229, 0.8176], ["C", "2i", 0.4533, 0.7219, 0.3596], ["C", "2i", 0.4762, 0.8603, 0.9167], ["H", "2i", 0.0118, 0.1956, 0.0878], ["H", "2i", 0.0842, 0.8256, 0.5599], ["H", "2i", 0.0927, 0.9018, 0.2679], ["H", "2i", 0.1457, 0.5374, 0.7178], ["H", "2i", 0.2767, 0.0844, 0.7914], ["H", "2i", 0.3457, 0.4665, 0.541], ["H", "2i", 0.3571, 0.7925, 0.9695], ["H", "2i", 0.3836, 0.4244, 0.9056], ["H", "2i", 0.4776, 0.8621, 0.5916], ["O", "2i", 0.2446, 0.989, 0.5289], ["O", "2i", 0.2688, 0.3764, 0.9572], ["O", "2i", 0.3162, 0.6509, 0.427], ["O", "2i", 0.3548, 0.3491, 0.6162], ["O", "2i", 0.4737, 0.5719, 0.7658], ["N", "2i", 0.0362, 0.2342, 0.4021], ["N", "2i", 0.3805, 0.2116, 0.3798], ["F", "2i", 0.1477, 0.6279, 0.1575]], "relaxed_in": "r²SCAN+rVV10", "starting_structure": "a measured one from the Crystallography Open Database"}, "ground_state": {"method": "r²SCAN+rVV10", "program": "dft", "energy_above_hull_meV_per_atom": 202, "magnetic_order": "none"}, "notes_on_the_results": {"notes": ["Without the coupling, neither edge is a threefold level that lies clear of the other bands, so no split-off energy is given.", "The remaining notes are on the crystal's structure and ground state.", "Its volume ends 5% smaller than in the measured structure from which it began. The calculation leaves out thermal and zero-point expansion."]}, "run_times": {"this_property": ["r²SCAN single point, 2 runs (56 atoms): 5 s (24 k-points) and 27 s (90 k-points) on 16 vCPUs.", "r²SCAN single point with band energies, 3 runs (56 atoms, 24 k-points): from 14 s (bands at 15 k-points) to 71 s (bands at 60 k-points) on 16 vCPUs (Intel Xeon), summing to 1.9 min.", "r²SCAN+SOC single point with band energies (56 atoms, 24 k-points, with a search for the band edges over many further k-points): 43 s on 16 vCPUs (Intel Xeon).", "Together these used 50 vCPU-minutes."]}}